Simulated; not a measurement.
{"formula": "Mn5Co3", "space_group": "Cmmm", "property": "electric field gradients and quadrupole couplings", "method": {"name": "r²SCAN", "program": "dft", "known_error": "In our tests on 74 crystals, none a known magnet or with a U, 83 quadrupole couplings lay typically 10% from the measured ones, but small ones can be far off, and in four salts with nearly degenerate d orbitals Fe's Mössbauer splittings were mostly 1.6 to 3 times too large."}, "notes": ["The gradients are for atoms at rest. Vzz is the tensor's principal value of largest size. A coupling is the size of eQVzz/h, for the isotope's tabulated quadrupole moment Q (Stone, IAEA, INDC(NDS)-0833, 2021). A site's number counts its element's sites in the structure's order.", "The gradients are those of the magnetic state, whose order, uneven filling of the orbitals or slight distortion can give a site a gradient or an asymmetry that the structure's symmetry forbids. Where it makes a site's atoms differ, the largest is given. An NQR line leaves out the hyperfine field of that order, which would split it.", "The remaining notes are on the crystal's structure and ground state.", "r²SCAN puts the magnetic metals Cr, Fe and Co too low in energy beside many of their compounds, so one that has been made can seem unstable, most of all where that element is among its competing phases.", "r²SCAN can give a metal moments that are too large, or that the real one lacks, and can choose the wrong order.", "r²SCAN's large moments on Mn made several metals' volumes over 5% too large in our tests."], "caution": "Some of these results are doubtful; see the notes after them.", "values": {"sites": {"Mn1": {"Vzz_1e21_V_per_m2": 0.78, "asymmetry": 0.48, "isotope": "55Mn", "quadrupole_coupling_size_MHz": 6.25, "highest_NQR_line_MHz": 1.8}, "Mn2": {"Vzz_1e21_V_per_m2": 3.27, "asymmetry": 0.23, "isotope": "55Mn", "quadrupole_coupling_size_MHz": 26.1, "highest_NQR_line_MHz": 7.75}, "Mn3": {"Vzz_1e21_V_per_m2": -1.63, "asymmetry": 0.91, "isotope": "55Mn", "quadrupole_coupling_size_MHz": 13.0, "highest_NQR_line_MHz": 3.5}, "Co1": {"Vzz_1e21_V_per_m2": 4.62, "asymmetry": 0.26, "Vzz_axis": "along b", "isotope": "59Co", "quadrupole_coupling_size_MHz": 46.9, "highest_NQR_line_MHz": 9.98}, "Co2": {"Vzz_1e21_V_per_m2": -2.51, "asymmetry": 0.14, "Vzz_axis": "along b", "isotope": "59Co", "quadrupole_coupling_size_MHz": 25.5, "highest_NQR_line_MHz": 5.44}}}, "structure": {"cell": {"a": 8.179, "b": 5.862, "c": 4.084}, "sites": [["Mn", "2a", 0, 0, 0], ["Mn", "4e", 0.25, 0.25, 0], ["Mn", "4j", 0, 0.2642, 0.5], ["Co", "2b", 0.5, 0, 0], ["Co", "4h", 0.2458, 0, 0.5]], "relaxed_in": "r²SCAN", "starting_structure": "a calculated one from the Alexandria database"}, "ground_state": {"method": "r²SCAN", "program": "dft", "energy_above_hull_meV_per_atom": 53, "magnetic_order": "ferrimagnetic"}, "notes_on_the_results": {"notes": ["By Löwdin's projections, Co1's d orbitals hold 7.87 electrons, and dxy + dx²−y² − (dxz + dyz)/2 − dz² is +0.07, with z along the axis of Vzz; Co2's d orbitals hold 7.87 electrons, and dxy + dx²−y² − (dxz + dyz)/2 − dz² is −0.04, with z along the axis of Vzz. These counts move charge from anions to cations, so they compare only between sites with like neighbours, and to about 0.03 electron. A positive imbalance makes Vzz more positive, but uneven p orbitals, which aren't counted, often outweigh it.", "At Mn1, Mn2 and Mn3, a coarser mesh of k-points may change the gradient by up to a quarter, or by 0.04 × 10²¹ V/m² where it is small.", "Where the asymmetry is near 1, Vzz's sign and axis say little.", "The remaining notes are on the crystal's structure and ground state.", "The crystal's relaxation moved far from the starting structure."]}, "run_times": {"this_property": ["r²SCAN single point with electric field gradients, 2 runs (8 atoms, spin-polarised): 64 s (1,936 k-points) and 1.7 min (3,920 k-points) on 16 vCPUs (AMD EPYC).", "r²SCAN single point (8 atoms, 864 k-points, spin-polarised): 35 s on 16 vCPUs (AMD EPYC).", "Together these used 53 vCPU-minutes."]}}